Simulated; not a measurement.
{"series": "The electrons' wind on dissolved Si in conductors for wiring", "what_changes": "the conductor, and the jump where it has several", "about": "These values are gathered from the members' own records, and the series may have further members that aren't given here. A pair of members is compared in the methods that have both. The methods disagree on it if two put it in opposite orders, each by more than any stated margin, and it's otherwise too close to tell if one is within that margin. Signs are counted likewise. A percentage is null where the mean size is within the margin. Agreement between methods doesn't show that they're right.", "quantities": [{"quantity": "the wind's coefficient K, in µΩ·cm, for a current along the jump", "methods_and_checks": ["By our own script, with one relaxation time, on Hamiltonians from plane-wave PAW DFT, for a named jump into a vacancy in the bulk. K is the current's work over the whole jump, divided by the jump's length, the charge e and the current density. It's negative where the atom is pushed along the electrons' flow, towards the anode, and K over the metal's resistivity is the wind's part of this jump's effective charge Z*. The field's direct force isn't in it. An element's measured Z* combines all the jumps that carry it through the crystal, and a solute's also has the flow of vacancies around it. This method missed its lab check. Against 14 firmly measured effective charges times resistivities, nearly all in noble or simple metals, the main method had the wrong sign in 1 (sodium, whose cold cell distorted), and erred by a factor of 1.7 on average, with a wrong sign counted as tenfold. Against 14 less certain ones it had the wrong sign in 4, and the factor was 3.3. In transition metals its sign was wrong in 3 of 4. Most measurements include the direct force, and laboratories differ severalfold. We found none for Ru, Mo, Rh, Ir, W or a compound."], "members": [{"member": "Si's jump of 2.53 Å along [0 0.5 0.5] in Cu", "r²SCAN": -321.0, "PBEsol": -293.0, "RPBE": -346.0, "LAK": -376.0}, {"member": "Si's jump of 2.64 Å along [0.33 0.67 0.5] in Ru", "note": "With its copies this jump leads through the whole crystal. For a current along c, r²SCAN gives 110. For a current across c, r²SCAN gives 60. K's real sign may be the opposite, since this method often had the wrong sign against the few, uncertain measurements in transition metals.", "r²SCAN": 93.0, "PBEsol": 93.0, "RPBE": 95.0, "LAK": 93.0}, {"member": "Si's jump of 2.69 Å along [0 0.5 0.5] in Rh", "note": "K's real sign may be the opposite, since this method often had the wrong sign against the few, uncertain measurements in transition metals.", "r²SCAN": 69.0, "PBEsol": 70.0, "RPBE": 70.0, "LAK": 64.0}, {"member": "Si's jump of 2.70 Å along [1 1 0] in Ru", "note": "With its copies this jump leads only within layers. K's real sign may be the opposite, since this method often had the wrong sign against the few, uncertain measurements in transition metals.", "r²SCAN": 98.0, "PBEsol": 96.0, "RPBE": 99.0, "LAK": 100.0}, {"member": "Si's jump of 2.72 Å along [0 0.5 0.5] in Ir", "note": "K's real sign may be the opposite, since this method often had the wrong sign against the few, uncertain measurements in transition metals.", "r²SCAN": 53.0, "PBEsol": 53.0, "RPBE": 53.0, "LAK": 51.0}, {"member": "Si's jump of 2.73 Å along [0.5 0.5 0.5] in Mo", "note": "K's real sign may be the opposite, since this method often had the wrong sign against the few, uncertain measurements in transition metals.", "r²SCAN": 74.0, "PBEsol": 68.0, "RPBE": 72.0, "LAK": 83.0}, {"member": "Si's jump of 2.86 Å along [0.5 0.5 0.5] in Ta", "note": "K's real sign may be the opposite, since this method often had the wrong sign against the few, uncertain measurements in transition metals.", "r²SCAN": 103.0, "PBEsol": 103.0, "RPBE": 106.0, "LAK": 94.0}, {"member": "Si's jump of 2.74 Å along [0.5 0.5 0.5] in W", "note": "K's real sign may be the opposite, since this method often had the wrong sign against the few, uncertain measurements in transition metals.", "r²SCAN": 54.0, "PBEsol": 51.0, "RPBE": 52.0, "LAK": 46.0}, {"member": "Si's jump of 2.83 Å along [0 0.5 0.5] in Al", "r²SCAN": -295.0, "PBEsol": -293.0, "RPBE": -308.0, "LAK": -290.0}, {"member": "Si's jump of 2.86 Å along [0.5 0.5 0.5] in Nb", "note": "K's real sign may be the opposite, since this method often had the wrong sign against the few, uncertain measurements in transition metals.", "r²SCAN": 70.0, "PBEsol": 70.0, "RPBE": 73.0, "LAK": 73.0}, {"member": "Si's jump of 2.58 Å along [0.5 0.5 0.5] in V"}, {"member": "Si's jump of 2.77 Å along [0 0.5 0.5] in Pd"}, {"member": "Si's jump of 2.79 Å along [0 0.5 0.5] in Pt"}, {"member": "Si's jump of 2.90 Å along [0 0.5 0.5] in Ag", "r²SCAN": -559.0, "PBEsol": -494.0, "RPBE": -605.0, "LAK": -683.0}, {"member": "Si's jump of 2.92 Å along [0 0.5 0.5] in Au", "note": "Another atom moves 1.0 Å from its site on the way.", "r²SCAN": -249.0, "PBEsol": -207.0, "RPBE": -271.0, "LAK": -348.0}]}]}